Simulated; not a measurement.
{"material": "amorphous Pr₀.₆Al₀.₄O₁.₅ on Si", "family": "amorphous insulators on silicon, germanium and other cubic channels", "design": {"channel": "Si", "host": "Pr", "guest": "Al", "share": 0.4, "nitrogen": 0}, "what": "one periodic stack of amorphous Pr₀.₆Al₀.₄O₁.₅ and Si(001), with two interfaces", "formula": "Al18Pr28O85Si88", "method": "A stack is periodic, with two abrupt interfaces on Si(001), and has no native oxide, interlayer, hydrogen or fixed charge. The insulator has just enough extra anions to take the electrons of the faces' cut bonds. The insulator was melted and quenched between the faces by the learned potential PET-MAD, with every mass set to 25 u, under restraints that keep the channel whole, its back bonds free of anions, the anions apart and the film unpolarised. Then r²SCAN relaxed it for up to about eight steps at one k-point, with the channel's inner planes held, and lined up the two sides by the potentials at their atoms. The insulator's edges are medians over 6 cells of the glass alone, which PET-MAD quenched and r²SCAN relaxed. They are from PBE0 with 1/ε∞ of exact exchange, in one snapshot of PET-MAD's zero-point and 300 K vibrations. The channel's edges are HSE06's at r²SCAN's lattice, with the valence edge raised as spin–orbit coupling raises r²SCAN's. The code is our DFT code, but for the channel's lattice and spin–orbit shift and the glass's ε∞, which are VASP's.", "check_against_measurements": {"summary": "This method failed its check, against internal photoemission from one group on 12 channels and photoemission from seven groups on silicon. Between channels, a change in the insulator's conduction edge over the channel's valence edge was 0.68 eV off (root mean square), where 0.5 was allowed and predicting no change gives 0.70. A change of insulator was 0.69 eV off for electrons, against 0.64, and 0.87 for holes, against 0.92. Without silica, both were about twice as far off as predicting no change. Against internal photoemission, the conduction edges of insulators other than silica lay 0.5 eV too low on silicon, on average, and 0.5 eV too high on germanium. Barriers for holes were 0.7 eV too high on average, and Al₂O₃'s and HfO₂'s on silicon 0.9 to 2.3 eV too high. Nine of the alloy channels weren't compared, SiGe among them. The channel's gap, which the barrier for electrons subtracts, is unchecked, as are the density, the permittivity and the bonds.", "properties": {}}, "known_limit": "Where our DFT code holds a lanthanide's 4f shell in the core, it uses pslibrary's PAW files with an added f projector. That projector was set by agreement with VASP, so a repeat in VASP isn't wholly independent.", "caveats": ["The potential feels no long-range field, and it sets where the ions near the interface end up, and so the interface's dipole. Melting eight pairs again in r²SCAN moved their mean barriers by up to 0.7 eV, and the standard errors leave that out.", "A stack has a gap if r²SCAN gives it over 0.3 eV at its one k-point. The others are averaged in, and the mean is unsound if they are the majority.", "The learned potential treated Pr as La. DFT has Pr with its 4f shell in the core, so the edges leave out any 4f levels.", "By our own rule, a cell is partly crystallised if its cations' strongest Bragg peak is over half a perfect crystal's. Glassy ones have 0.15 to 0.4 of it, and some lie between.", "The hybrid's gaps of these glasses can miss those of real films by about 2 eV either way. Silica's is 9.9 eV against a measured 8.9 (Afanas'ev and Stesmans, 2000)."], "this_stack": {"electron_barrier_ev": 1.648, "hole_barrier_ev": 2.983, "r2scan_gap_at_one_k_point_ev": 1.071}, "mean_of_all_stacks": {"electron_barrier_ev": 1.783, "hole_barrier_ev": 2.85, "percent_with_a_gap": 100.0}, "partly_crystallised": false, "strongest_bragg_peak_of_the_cations": 0.172, "mean_atom_of_the_channel_faces": {"bonds_to_insulator_anions": 2.0, "bonds_to_insulator_cations": 0.0, "bonds_along_the_face": 0.0, "share_with_under_four_bonds": 0.0}, "largest_force_left_ev_angstrom": 1.031, "quench_ps": 14.1, "structure_from_learned_potential": {"lattice_angstrom": [[10.88, 0.0, 0.0], [0.0, 10.88, 0.0], [0.0, 0.0, 32.233]], "sites_fractional": [["Si", 0.027, 0.0146, 0.4247], ["Si", 0.2323, 0.227, 0.4196], ["Si", 0.968, 0.479, 0.422], ["Si", 0.2727, 0.7662, 0.4222], ["Si", 0.4805, 0.9725, 0.4261], ["Si", 0.7709, 0.2636, 0.4247], ["Si", 0.5223, 0.5228, 0.4204], ["Si", 0.7322, 0.7234, 0.4236], ["Si", 0.1227, 0.3767, 0.3812], ["Si", 0.3791, 0.1182, 0.381], ["Si", 0.1283, 0.8729, 0.3805], ["Si", 0.3792, 0.6276, 0.3788], ["Si", 0.629, 0.3723, 0.3813], ["Si", 0.8772, 0.1197, 0.3831], ["Si", 0.6254, 0.8711, 0.3828], ["Si", 0.8675, 0.6192, 0.3784], ["Si", 0.9985, 0.2477, 0.3387], ["Si", 0.2502, 0.9991, 0.3375], ["Si", 0.999, 0.7483, 0.3387], ["Si", 0.25, 0.5005, 0.3385], ["Si", 0.5005, 0.2492, 0.3389], ["Si", 0.7493, 0.9986, 0.3399], ["Si", 0.5027, 0.7529, 0.3372], ["Si", 0.7468, 0.496, 0.3363], ["Si", 0.125, 0.125, 0.2953], ["Si", 0.375, 0.375, 0.2953], ["Si", 0.125, 0.625, 0.2953], ["Si", 0.375, 0.875, 0.2953], ["Si", 0.625, 0.125, 0.2953], ["Si", 0.875, 0.375, 0.2953], ["Si", 0.625, 0.625, 0.2953], ["Si", 0.875, 0.875, 0.2953], ["Si", 0.0, 0.0, 0.2532], ["Si", 0.25, 0.25, 0.2532], ["Si", 0.0, 0.5, 0.2532], ["Si", 0.25, 0.75, 0.2532], ["Si", 0.5, 0.0, 0.2532], ["Si", 0.75, 0.25, 0.2532], ["Si", 0.5, 0.5, 0.2532], ["Si", 0.75, 0.75, 0.2532], ["Si", 0.125, 0.375, 0.211], ["Si", 0.375, 0.125, 0.211], ["Si", 0.125, 0.875, 0.211], ["Si", 0.375, 0.625, 0.211], ["Si", 0.625, 0.375, 0.211], ["Si", 0.875, 0.125, 0.211], ["Si", 0.625, 0.875, 0.211], ["Si", 0.875, 0.625, 0.211], ["Si", 0.0, 0.25, 0.1688], ["Si", 0.25, 0.0, 0.1688], ["Si", 0.0, 0.75, 0.1688], ["Si", 0.25, 0.5, 0.1688], ["Si", 0.5, 0.25, 0.1688], ["Si", 0.75, 0.0, 0.1688], ["Si", 0.5, 0.75, 0.1688], ["Si", 0.75, 0.5, 0.1688], ["Si", 0.125, 0.125, 0.1266], ["Si", 0.375, 0.375, 0.1266], ["Si", 0.125, 0.625, 0.1266], ["Si", 0.375, 0.875, 0.1266], ["Si", 0.625, 0.125, 0.1266], ["Si", 0.875, 0.375, 0.1266], ["Si", 0.625, 0.625, 0.1266], ["Si", 0.875, 0.875, 0.1266], ["Si", 0.9991, 0.0003, 0.0844], ["Si", 0.255, 0.2508, 0.0854], ["Si", 0.0, 0.4974, 0.0838], ["Si", 0.2512, 0.7534, 0.0837], ["Si", 0.4992, 0.9982, 0.0837], ["Si", 0.7511, 0.254, 0.0836], ["Si", 0.502, 0.4976, 0.0829], ["Si", 0.746, 0.753, 0.0837], ["Si", 0.1403, 0.3791, 0.0427], ["Si", 0.3797, 0.1303, 0.0427], ["Si", 0.1294, 0.8847, 0.0415], ["Si", 0.3812, 0.6299, 0.0416], ["Si", 0.631, 0.378, 0.0384], ["Si", 0.8804, 0.1311, 0.0421], ["Si", 0.62, 0.8744, 0.039], ["Si", 0.8692, 0.624, 0.0432], ["Si", 0.0378, 0.2351, 0.0029], ["Si", 0.2416, 0.0269, 0.9997], ["Si", 0.0115, 0.7391, 0.0059], ["Si", 0.235, 0.5351, 0.9996], ["Si", 0.517, 0.2369, 0.9988], ["Si", 0.7289, 0.027, 0.003], ["Si", 0.5186, 0.7237, 0.9953], ["Si", 0.7358, 0.523, 0.9947], ["O", 0.0157, 0.5448, 0.4635], ["O", 0.7904, 0.4875, 0.9484], ["Pr", 0.4991, 0.2499, 0.4917], ["Pr", 0.0132, 0.189, 0.6256], ["O", 0.5134, 0.6092, 0.847], ["O", 0.9189, 0.0712, 0.6882], ["O", 0.0113, 0.9353, 0.628], ["O", 0.1502, 0.5114, 0.7423], ["Pr", 0.3481, 0.6601, 0.8934], ["O", 0.6339, 0.3642, 0.5326], ["O", 0.412, 0.8916, 0.8644], ["O", 0.6543, 0.7328, 0.554], ["Al", 0.3685, 0.1076, 0.5925], ["O", 0.1848, 0.5871, 0.8425], ["Pr", 0.5355, 0.5562, 0.5338], ["O", 0.1261, 0.1278, 0.4346], ["O", 0.0693, 0.2626, 0.7114], ["O", 0.1114, 0.6251, 0.9997], ["Pr", 0.5031, 0.8935, 0.536], ["O", 0.4805, 0.1427, 0.7309], ["O", 0.2814, 0.8357, 0.7914], ["O", 0.9364, 0.657, 0.8745], ["O", 0.3742, 0.869, 0.4387], ["O", 0.4841, 0.5238, 0.5997], ["O", 0.3307, 0.4123, 0.8782], ["Pr", 0.8321, 0.3082, 0.5312], ["O", 0.9773, 0.3135, 0.9654], ["Pr", 0.2251, 0.4839, 0.4845], ["O", 0.3598, 0.1615, 0.8844], ["O", 0.3594, 0.0638, 0.7922], ["O", 0.7706, 0.7653, 0.7395], ["Al", 0.1288, 0.3541, 0.7549], ["O", 0.6875, 0.0186, 0.7247], ["O", 0.7841, 0.985, 0.9584], ["O", 0.6238, 0.6238, 0.4389], ["O", 0.5479, 0.9114, 0.7803], ["O", 0.047, 0.7805, 0.8018], ["O", 0.9691, 0.089, 0.8999], ["Pr", 0.4729, 0.351, 0.7025], ["Al", 0.0197, 0.1212, 0.7291], ["O", 0.3279, 0.4711, 0.6688], ["Al", 0.1378, 0.9162, 0.7913], ["O", 0.8059, 0.7688, 0.4633], ["O", 0.393, 0.1106, 0.5382], ["Al", 0.6123, 0.7997, 0.7414], ["O", 0.2523, 0.5268, 0.9498], ["Pr", 0.5496, 0.9453, 0.9169], ["O", 0.4332, 0.9605, 0.6036], ["Pr", 0.3176, 0.385, 0.6009], ["O", 0.0565, 0.383, 0.8835], ["Al", 0.8036, 0.694, 0.5732], ["Pr", 0.0125, 0.5207, 0.9345], ["O", 0.6269, 0.623, 0.9841], ["Pr", 0.7122, 0.5937, 0.8792], ["O", 0.2882, 0.7104, 0.702], ["Al", 0.3092, 0.1039, 0.7392], ["O", 0.1466, 0.8749, 0.5501], ["O", 0.1328, 0.1273, 0.9844], ["Pr", 0.4601, 0.6538, 0.654], ["Al", 0.037, 0.4908, 0.5637], ["O", 0.3592, 0.4097, 0.5331], ["O", 0.212, 0.7026, 0.4622], ["Pr", 0.8428, 0.8358, 0.6738], ["O", 0.7287, 0.5496, 0.8051], ["Pr", 0.8241, 0.2045, 0.9283], ["Pr", 0.7749, 0.464, 0.6487], ["Pr", 0.3962, 0.271, 0.8127], ["O", 0.5259, 0.0222, 0.4707], ["Al", 0.4078, 0.9183, 0.8103], ["O", 0.986, 0.0835, 0.5586], ["O", 0.1562, 0.7938, 0.8876], ["Pr", 0.1224, 0.5612, 0.6718], ["Al", 0.7956, 0.1317, 0.7173], ["O", 0.8034, 0.2803, 0.853], ["Al", 0.2281, 0.7357, 0.5644], ["O", 0.7171, 0.2177, 0.4686], ["O", 0.8755, 0.3681, 0.4388], ["O", 0.2141, 0.1613, 0.5929], ["O", 0.6994, 0.7939, 0.8961], ["O", 0.2791, 0.2675, 0.4658], ["Al", 0.5684, 0.5665, 0.7966], ["O", 0.1374, 0.6086, 0.5442], ["O", 0.9042, 0.5177, 0.6993], ["Pr", 0.5169, 0.0255, 0.6681], ["O", 0.1847, 0.333, 0.8115], ["O", 0.4633, 0.7576, 0.9499], ["Al", 0.6604, 0.2054, 0.853], ["O", 0.0614, 0.3582, 0.5308], ["O", 0.5581, 0.3134, 0.8736], ["O", 0.2817, 0.2661, 0.7449], ["O", 0.6243, 0.1312, 0.9842], ["O", 0.4583, 0.293, 0.957], ["O", 0.7243, 0.2707, 0.7059], ["Pr", 0.1582, 0.1259, 0.5198], ["Al", 0.0062, 0.9254, 0.574], ["Pr", 0.3038, 0.6378, 0.7654], ["O", 0.9718, 0.3842, 0.7812], ["O", 0.8916, 0.1468, 0.7634], ["O", 0.2353, 0.714, 0.6188], ["O", 0.0197, 0.7561, 0.7002], ["Al", 0.5819, 0.064, 0.7641], ["O", 0.6215, 0.1744, 0.8013], ["Al", 0.0759, 0.7071, 0.8503], ["O", 0.4568, 0.4677, 0.4615], ["Pr", 0.773, 0.3547, 0.7728], ["O", 0.0113, 0.9656, 0.4715], ["O", 0.9041, 0.8115, 0.557], ["Pr", 0.0014, 0.7542, 0.4912], ["Pr", 0.1847, 0.8719, 0.668], ["O", 0.4412, 0.2095, 0.6288], ["O", 0.3185, 0.0212, 0.6916], ["O", 0.7939, 0.6805, 0.6278], ["O", 0.5958, 0.5068, 0.6825], ["Pr", 0.2131, 0.0109, 0.894], ["O", 0.11, 0.0212, 0.8307], ["O", 0.9604, 0.7588, 0.9594], ["Pr", 0.9266, 0.6312, 0.7581], ["O", 0.6803, 0.0817, 0.8863], ["O", 0.5224, 0.677, 0.7607], ["Al", 0.4224, 0.2987, 0.9042], ["O", 0.136, 0.0192, 0.7463], ["Pr", 0.8911, 0.8774, 0.9053], ["Al", 0.184, 0.4289, 0.8552], ["O", 0.8806, 0.5466, 0.5596], ["O", 0.5022, 0.431, 0.7758], ["O", 0.3766, 0.7349, 0.5411], ["O", 0.3108, 0.9761, 0.9591], ["O", 0.8504, 0.2925, 0.6028], ["O", 0.5708, 0.8253, 0.6886], ["Pr", 0.0004, 0.211, 0.8337], ["O", 0.0903, 0.4368, 0.6127]]}, "structure_after_r2scan": {"lattice_angstrom": [[10.88, 0.0, 0.0], [0.0, 10.88, 0.0], [0.0, 0.0, 32.233]], "sites_fractional": [["Si", 0.0253, 0.016, 0.4236], ["Si", 0.2274, 0.2313, 0.4181], ["Si", 0.964, 0.4808, 0.4215], ["Si", 0.2701, 0.7676, 0.4213], ["Si", 0.4769, 0.9748, 0.4259], ["Si", 0.7641, 0.2673, 0.4242], ["Si", 0.5174, 0.5258, 0.4203], ["Si", 0.7305, 0.723, 0.4225], ["Si", 0.1189, 0.3794, 0.3803], ["Si", 0.3762, 0.1204, 0.381], ["Si", 0.1263, 0.8744, 0.3799], ["Si", 0.3769, 0.6295, 0.3782], ["Si", 0.6243, 0.375, 0.381], ["Si", 0.8727, 0.1212, 0.3837], ["Si", 0.6233, 0.8733, 0.3832], ["Si", 0.865, 0.6196, 0.3775], ["Si", 0.9963, 0.2469, 0.3386], ["Si", 0.2498, 0.9993, 0.3371], ["Si", 0.9983, 0.7478, 0.3383], ["Si", 0.2493, 0.5008, 0.338], ["Si", 0.4993, 0.2489, 0.3386], ["Si", 0.7483, 0.9985, 0.3396], ["Si", 0.5028, 0.7537, 0.3371], ["Si", 0.7454, 0.4954, 0.3358], ["Si", 0.125, 0.125, 0.2953], ["Si", 0.375, 0.375, 0.2953], ["Si", 0.125, 0.625, 0.2953], ["Si", 0.375, 0.875, 0.2953], ["Si", 0.625, 0.125, 0.2953], ["Si", 0.875, 0.375, 0.2953], ["Si", 0.625, 0.625, 0.2953], ["Si", 0.875, 0.875, 0.2953], ["Si", 0.0, 0.0, 0.2532], ["Si", 0.25, 0.25, 0.2532], ["Si", 0.0, 0.5, 0.2532], ["Si", 0.25, 0.75, 0.2532], ["Si", 0.5, 0.0, 0.2532], ["Si", 0.75, 0.25, 0.2532], ["Si", 0.5, 0.5, 0.2532], ["Si", 0.75, 0.75, 0.2532], ["Si", 0.125, 0.375, 0.211], ["Si", 0.375, 0.125, 0.211], ["Si", 0.125, 0.875, 0.211], ["Si", 0.375, 0.625, 0.211], ["Si", 0.625, 0.375, 0.211], ["Si", 0.875, 0.125, 0.211], ["Si", 0.625, 0.875, 0.211], ["Si", 0.875, 0.625, 0.211], ["Si", 0.0, 0.25, 0.1688], ["Si", 0.25, 0.0, 0.1688], ["Si", 0.0, 0.75, 0.1688], ["Si", 0.25, 0.5, 0.1688], ["Si", 0.5, 0.25, 0.1688], ["Si", 0.75, 0.0, 0.1688], ["Si", 0.5, 0.75, 0.1688], ["Si", 0.75, 0.5, 0.1688], ["Si", 0.125, 0.125, 0.1266], ["Si", 0.375, 0.375, 0.1266], ["Si", 0.125, 0.625, 0.1266], ["Si", 0.375, 0.875, 0.1266], ["Si", 0.625, 0.125, 0.1266], ["Si", 0.875, 0.375, 0.1266], ["Si", 0.625, 0.625, 0.1266], ["Si", 0.875, 0.875, 0.1266], ["Si", 0.9992, 0.0001, 0.0842], ["Si", 0.2558, 0.2496, 0.085], ["Si", 0.9995, 0.4976, 0.0842], ["Si", 0.2504, 0.7544, 0.0832], ["Si", 0.4989, 0.9983, 0.083], ["Si", 0.7498, 0.2549, 0.0837], ["Si", 0.5012, 0.4989, 0.0826], ["Si", 0.7448, 0.753, 0.0835], ["Si", 0.1389, 0.3795, 0.0432], ["Si", 0.3782, 0.1278, 0.041], ["Si", 0.129, 0.8853, 0.0403], ["Si", 0.3804, 0.6312, 0.0409], ["Si", 0.6289, 0.3779, 0.038], ["Si", 0.8788, 0.1319, 0.0428], ["Si", 0.6205, 0.8749, 0.0377], ["Si", 0.8672, 0.6222, 0.0435], ["Si", 0.0331, 0.2377, 0.0035], ["Si", 0.2374, 0.0287, 0.9969], ["Si", 0.0091, 0.7373, 0.0068], ["Si", 0.233, 0.5345, 0.9997], ["Si", 0.5171, 0.2354, 0.9979], ["Si", 0.7309, 0.0289, 0.0019], ["Si", 0.5172, 0.7254, 0.9937], ["Si", 0.7328, 0.5237, 0.9943], ["O", 0.0102, 0.5486, 0.4629], ["O", 0.7863, 0.4892, 0.9474], ["Pr", 0.4859, 0.2554, 0.4921], ["Pr", 0.9991, 0.1977, 0.619], ["O", 0.5144, 0.6159, 0.8503], ["O", 0.9116, 0.1204, 0.6831], ["O", 0.9928, 0.9485, 0.6272], ["O", 0.1344, 0.5276, 0.7426], ["Pr", 0.3409, 0.6521, 0.8944], ["O", 0.6188, 0.3739, 0.5309], ["O", 0.4028, 0.921, 0.8561], ["O", 0.6417, 0.7376, 0.55], ["Al", 0.354, 0.1085, 0.5883], ["O", 0.183, 0.5875, 0.8438], ["Pr", 0.519, 0.5606, 0.5334], ["O", 0.1222, 0.1314, 0.4332], ["O", 0.1084, 0.2303, 0.7296], ["O", 0.1074, 0.622, 0.999], ["Pr", 0.4854, 0.895, 0.5343], ["O", 0.4696, 0.1691, 0.7268], ["O", 0.2613, 0.8534, 0.787], ["O", 0.9342, 0.6537, 0.8775], ["O", 0.3727, 0.8687, 0.4386], ["O", 0.4792, 0.5261, 0.5996], ["O", 0.3319, 0.4238, 0.8784], ["Pr", 0.8174, 0.3239, 0.5299], ["O", 0.97, 0.3154, 0.9662], ["Pr", 0.2171, 0.4889, 0.4855], ["O", 0.3367, 0.1782, 0.8811], ["O", 0.3287, 0.0941, 0.7858], ["O", 0.7521, 0.775, 0.7368], ["Al", 0.1286, 0.3715, 0.7595], ["O", 0.6758, 0.0489, 0.7138], ["O", 0.7946, 0.9929, 0.9578], ["O", 0.6208, 0.625, 0.4384], ["O", 0.5242, 0.9333, 0.7702], ["O", 0.0353, 0.7649, 0.801], ["O", 0.9785, 0.0872, 0.8977], ["Pr", 0.4837, 0.3851, 0.7066], ["Al", 0.9998, 0.1147, 0.7304], ["O", 0.3242, 0.4852, 0.6687], ["Al", 0.1063, 0.9091, 0.7874], ["O", 0.8091, 0.7679, 0.4612], ["O", 0.3735, 0.1078, 0.534], ["Al", 0.5925, 0.8037, 0.738], ["O", 0.248, 0.5264, 0.9494], ["Pr", 0.5432, 0.9388, 0.9096], ["O", 0.4162, 0.9618, 0.6016], ["Pr", 0.316, 0.3845, 0.6034], ["O", 0.0514, 0.3832, 0.8843], ["Al", 0.7909, 0.7022, 0.5705], ["Pr", 0.0055, 0.5195, 0.9362], ["O", 0.6253, 0.6242, 0.9826], ["Pr", 0.7161, 0.6013, 0.8806], ["O", 0.2758, 0.7273, 0.7011], ["Al", 0.2951, 0.1615, 0.7346], ["O", 0.1333, 0.8786, 0.5496], ["O", 0.1283, 0.1318, 0.9848], ["Pr", 0.4412, 0.6687, 0.6502], ["Al", 0.0278, 0.493, 0.5635], ["O", 0.3473, 0.408, 0.5338], ["O", 0.2076, 0.7026, 0.4608], ["Pr", 0.8241, 0.8471, 0.6722], ["O", 0.7321, 0.5677, 0.8061], ["Pr", 0.8287, 0.1992, 0.9259], ["Pr", 0.7636, 0.482, 0.6458], ["Pr", 0.398, 0.2853, 0.8131], ["O", 0.5205, 0.0255, 0.4706], ["Al", 0.3845, 0.9475, 0.8017], ["O", 0.9707, 0.0888, 0.5563], ["O", 0.1452, 0.7985, 0.886], ["Pr", 0.1168, 0.5721, 0.6699], ["Al", 0.7828, 0.1676, 0.7114], ["O", 0.7969, 0.2776, 0.8516], ["Al", 0.2129, 0.7407, 0.5654], ["O", 0.7059, 0.2262, 0.468], ["O", 0.871, 0.3701, 0.4382], ["O", 0.2031, 0.1697, 0.5902], ["O", 0.7027, 0.8017, 0.8947], ["O", 0.2707, 0.2759, 0.4644], ["Al", 0.5698, 0.5819, 0.7993], ["O", 0.124, 0.6135, 0.5435], ["O", 0.9088, 0.5135, 0.6931], ["Pr", 0.4848, 0.0355, 0.6677], ["O", 0.1804, 0.3365, 0.8134], ["O", 0.4618, 0.7578, 0.9479], ["Al", 0.6543, 0.2, 0.8521], ["O", 0.0487, 0.3607, 0.5297], ["O", 0.5499, 0.3061, 0.8724], ["O", 0.3017, 0.3279, 0.7464], ["O", 0.6257, 0.1318, 0.9828], ["O", 0.4564, 0.2918, 0.9562], ["O", 0.708, 0.3081, 0.7083], ["Pr", 0.1462, 0.1395, 0.518], ["Al", 0.9932, 0.9317, 0.5729], ["Pr", 0.2894, 0.6555, 0.7645], ["O", 0.9664, 0.3959, 0.7811], ["O", 0.8692, 0.1625, 0.7606], ["O", 0.2155, 0.7243, 0.6197], ["O", 0.9994, 0.7528, 0.6951], ["Al", 0.5757, 0.0829, 0.7566], ["O", 0.6105, 0.1753, 0.7999], ["Al", 0.0689, 0.7022, 0.8503], ["O", 0.4472, 0.473, 0.4612], ["Pr", 0.7595, 0.3613, 0.779], ["O", 0.0138, 0.9667, 0.4706], ["O", 0.8938, 0.8171, 0.5545], ["Pr", 0.0002, 0.7576, 0.4915], ["Pr", 0.1592, 0.8866, 0.6723], ["O", 0.4343, 0.2082, 0.6228], ["O", 0.284, 0.0555, 0.6926], ["O", 0.7797, 0.6962, 0.6251], ["O", 0.5914, 0.5454, 0.6813], ["Pr", 0.2052, 0.0148, 0.8881], ["O", 0.0862, 0.0217, 0.8249], ["O", 0.9557, 0.7551, 0.9604], ["Pr", 0.9148, 0.6322, 0.7531], ["O", 0.6798, 0.0799, 0.8856], ["O", 0.5085, 0.686, 0.7635], ["Al", 0.4152, 0.3009, 0.9039], ["O", 0.0643, 0.9714, 0.7392], ["Pr", 0.8985, 0.8769, 0.9064], ["Al", 0.1808, 0.4297, 0.8574], ["O", 0.8695, 0.5507, 0.5593], ["O", 0.5289, 0.4364, 0.7791], ["O", 0.3605, 0.7329, 0.5416], ["O", 0.298, 0.9804, 0.9543], ["O", 0.8307, 0.3057, 0.6009], ["O", 0.5527, 0.8355, 0.6857], ["Pr", 0.9969, 0.2169, 0.8308], ["O", 0.0868, 0.4372, 0.6116]]}, "definitions": "The barrier for holes is the channel's valence edge less the insulator's, and that for electrons is the insulator's conduction edge less the channel's. By our own rule, the glass's valence edge passes over one filled level for every 20 anions, which in oxides usually puts it 0.2 to 0.7 eV under the highest, and with nitrogen can put it further. Its conduction edge passes over up to as many empty levels that are spread over fewer than ten atoms.", "run_times": ["r²SCAN and HSE06 on the channel's crystal in our DFT code (8 atoms): 26 s on 16 vCPUs (Intel Xeon).", "melt, quench and vibrations of the glass with PET-MAD, 6 runs (100 atoms): 1,958 to 5,308 s each on 4 vCPUs (AMD EPYC).", "r²SCAN relaxation of the glass in our DFT code, 6 runs (100 atoms): 185 to 759 s each on 16 vCPUs (AMD EPYC, Intel Xeon).", "levels of the glass in our DFT code, once with HSE06 and twice with dielectric-dependent PBE0, 6 runs (100 atoms): 222 to 476 s each on 16 vCPUs (AMD EPYC, Intel Xeon).", "melt and quench of the insulator on the channel with PET-MAD, 10 runs (219 atoms): 736 to 1,455 s each on 16 vCPUs (AMD EPYC, Intel Xeon).", "r²SCAN relaxation of the stack in our DFT code, 10 runs (219 atoms): 156 to 563 s each on 16 vCPUs (AMD EPYC, Intel Xeon)."]}